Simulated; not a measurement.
{"series": "Ions by the loss of H from SnHₙI, in the gas", "what_changes": "the number of H ligands, n", "about": "These values are gathered from the members' own records, and the series may have further members that aren't given here. A pair of members is compared in the methods that have both. The methods disagree on it if two put it in opposite orders, each by more than any stated margin, and it's otherwise too close to tell if one is within that margin. Signs are counted likewise. A percentage is null where the mean size is within the margin. Agreement between methods doesn't show that they're right.", "quantities": [{"quantity": "the threshold at 0 K of dissociative attachment, with the electron on what is lost, in eV", "methods_and_checks": ["A threshold is the least energy that an electron has to bring for the parts at rest, with no barrier or resonance calculated, and a negative one means that the step gives out energy. Single points in PySCF, in a triple-zeta basis with diffuse functions (quadruple zeta for CCSD(T)), on ωB97X-D3(BJ) structures, with a shared spin–orbit shift and, unless the value is vertical, zero-point energy. A member may never have been made. Each ion has the lowest form that any start reached. Other isomers weren't searched for, and may lie lower. Thresholds of attachment aren't checked against measurements."], "members": [{"member": "e⁻ + SnHI → SnI + H⁻", "ωB97M-V": 1.7, "PBE0-D3(BJ)": 1.79, "r²SCAN-D4": 1.73, "B2GP-PLYP-D3(BJ)": 1.87, "CCSD(T)": 1.75}, {"member": "e⁻ + SnH2I → SnHI + H⁻", "ωB97M-V": 0.88, "PBE0-D3(BJ)": 1.02, "r²SCAN-D4": 1.03, "B2GP-PLYP-D3(BJ)": 0.98, "CCSD(T)": 0.87}, {"member": "e⁻ + SnH3I → SnH2I + H⁻", "ωB97M-V": 2.32, "PBE0-D3(BJ)": 2.38, "r²SCAN-D4": 2.27, "B2GP-PLYP-D3(BJ)": 2.49, "CCSD(T)": 2.38}], "agreement": {"margin": 0.05, "all methods": {"on_each_member's_sign": {"agree": 3, "disagree": 0}, "on_each_pair's_order": {"agree": 3, "disagree": 0}}, "PBE0-D3(BJ) against ωB97M-V": {"on_each_member's_sign": {"agree": 3, "disagree": 0}, "on_each_pair's_order": {"agree": 3, "disagree": 0}, "mean_difference": 0.0967, "mean_absolute_difference_as_percent_of_the_mean_size": 5.9, "mean_absolute_difference_in_changes_between_members_as_percent_of_their_mean_size": 5.6}, "r²SCAN-D4 against ωB97M-V": {"on_each_member's_sign": {"agree": 3, "disagree": 0}, "on_each_pair's_order": {"agree": 3, "disagree": 0}, "mean_difference": 0.0433, "mean_absolute_difference_as_percent_of_the_mean_size": 4.7, "mean_absolute_difference_in_changes_between_members_as_percent_of_their_mean_size": 13.9}, "B2GP-PLYP-D3(BJ) against ωB97M-V": {"on_each_member's_sign": {"agree": 3, "disagree": 0}, "on_each_pair's_order": {"agree": 3, "disagree": 0}, "mean_difference": 0.147, "mean_absolute_difference_as_percent_of_the_mean_size": 9.0, "mean_absolute_difference_in_changes_between_members_as_percent_of_their_mean_size": 4.9}, "CCSD(T) against ωB97M-V": {"on_each_member's_sign": {"agree": 3, "disagree": 0}, "on_each_pair's_order": {"agree": 3, "disagree": 0}, "mean_difference": 0.0333, "mean_absolute_difference_as_percent_of_the_mean_size": 2.4, "mean_absolute_difference_in_changes_between_members_as_percent_of_their_mean_size": 4.9}}}, {"quantity": "the threshold at 0 K of dissociative ionisation, in eV", "methods_and_checks": ["A threshold is the least energy that an electron has to bring for the parts at rest, with no barrier or resonance calculated, and a negative one means that the step gives out energy. Single points in PySCF, in a triple-zeta basis with diffuse functions (quadruple zeta for CCSD(T)), on ωB97X-D3(BJ) structures, with a shared spin–orbit shift and, unless the value is vertical, zero-point energy. A member may never have been made. Each ion has the lowest form that any start reached. Other isomers weren't searched for, and may lie lower. The check that follows covers only the members that are marked as within it. On 16 measured thresholds of dissociative ionisation (of halomethanes, three hydrides and three carbonyls), ωB97M-V is off by a mean of 0.25 eV (2.1%), which passes the limit of 3% that was set beforehand, as do its trends."], "members": [{"member": "e⁻ + SnHI → SnI⁺ + H + 2 e⁻", "ωB97M-V": 9.5, "PBE0-D3(BJ)": 9.4, "r²SCAN-D4": 9.47, "B2GP-PLYP-D3(BJ)": 9.31, "CCSD(T)": 9.45}, {"member": "e⁻ + SnH2I → SnHI⁺ + H + 2 e⁻", "ωB97M-V": 10.33, "PBE0-D3(BJ)": 10.2, "r²SCAN-D4": 10.26, "B2GP-PLYP-D3(BJ)": 10.14, "CCSD(T)": 10.31}, {"member": "e⁻ + SnH3I → SnH2I⁺ + H + 2 e⁻", "ωB97M-V": 10.64, "PBE0-D3(BJ)": 10.52, "r²SCAN-D4": 10.6, "B2GP-PLYP-D3(BJ)": 10.5, "CCSD(T)": 10.64}], "agreement": {"margin": 0.05, "all methods": {"on_each_member's_sign": {"agree": 3, "disagree": 0}, "on_each_pair's_order": {"agree": 3, "disagree": 0}}, "PBE0-D3(BJ) against ωB97M-V": {"on_each_member's_sign": {"agree": 3, "disagree": 0}, "on_each_pair's_order": {"agree": 3, "disagree": 0}, "mean_difference": -0.117, "mean_absolute_difference_as_percent_of_the_mean_size": 1.1, "mean_absolute_difference_in_changes_between_members_as_percent_of_their_mean_size": 2.6}, "r²SCAN-D4 against ωB97M-V": {"on_each_member's_sign": {"agree": 3, "disagree": 0}, "on_each_pair's_order": {"agree": 3, "disagree": 0}, "mean_difference": -0.0467, "mean_absolute_difference_as_percent_of_the_mean_size": 0.5, "mean_absolute_difference_in_changes_between_members_as_percent_of_their_mean_size": 3.5}, "B2GP-PLYP-D3(BJ) against ωB97M-V": {"on_each_member's_sign": {"agree": 3, "disagree": 0}, "on_each_pair's_order": {"agree": 3, "disagree": 0}, "mean_difference": -0.173, "mean_absolute_difference_as_percent_of_the_mean_size": 1.7, "mean_absolute_difference_in_changes_between_members_as_percent_of_their_mean_size": 4.4}, "CCSD(T) against ωB97M-V": {"on_each_member's_sign": {"agree": 3, "disagree": 0}, "on_each_pair's_order": {"agree": 3, "disagree": 0}, "mean_difference": -0.0233, "mean_absolute_difference_as_percent_of_the_mean_size": 0.2, "mean_absolute_difference_in_changes_between_members_as_percent_of_their_mean_size": 4.4}}}, {"quantity": "the threshold at 0 K of dissociative attachment, with the electron on what remains, in eV", "methods_and_checks": ["A threshold is the least energy that an electron has to bring for the parts at rest, with no barrier or resonance calculated, and a negative one means that the step gives out energy. Single points in PySCF, in a triple-zeta basis with diffuse functions (quadruple zeta for CCSD(T)), on ωB97X-D3(BJ) structures, with a shared spin–orbit shift and, unless the value is vertical, zero-point energy. A member may never have been made. Each ion has the lowest form that any start reached. Other isomers weren't searched for, and may lie lower. Thresholds of attachment aren't checked against measurements."], "members": [{"member": "e⁻ + SnHI → SnI⁻ + H", "ωB97M-V": 0.99, "PBE0-D3(BJ)": 0.86, "r²SCAN-D4": 0.83, "B2GP-PLYP-D3(BJ)": 0.94, "CCSD(T)": 0.94}, {"member": "e⁻ + SnH2I → SnHI⁻ + H", "ωB97M-V": 0.04, "PBE0-D3(BJ)": -0.02, "r²SCAN-D4": 0.02, "B2GP-PLYP-D3(BJ)": -0.04, "CCSD(T)": 0.0}, {"member": "e⁻ + SnH3I → SnH2I⁻ + H", "ωB97M-V": 0.41, "PBE0-D3(BJ)": 0.35, "r²SCAN-D4": 0.35, "B2GP-PLYP-D3(BJ)": 0.35, "CCSD(T)": 0.4}], "agreement": {"margin": 0.05, "all methods": {"on_each_member's_sign": {"agree": 2, "disagree": 0, "too_close_to_tell": 1}, "on_each_pair's_order": {"agree": 3, "disagree": 0}}, "PBE0-D3(BJ) against ωB97M-V": {"on_each_member's_sign": {"agree": 2, "disagree": 0, "too_close_to_tell": 1}, "on_each_pair's_order": {"agree": 3, "disagree": 0}, "mean_difference": -0.0833, "mean_absolute_difference_as_percent_of_the_mean_size": 17.4, "mean_absolute_difference_in_changes_between_members_as_percent_of_their_mean_size": 7.4}, "r²SCAN-D4 against ωB97M-V": {"on_each_member's_sign": {"agree": 2, "disagree": 0, "too_close_to_tell": 1}, "on_each_pair's_order": {"agree": 3, "disagree": 0}, "mean_difference": -0.08, "mean_absolute_difference_as_percent_of_the_mean_size": 16.7, "mean_absolute_difference_in_changes_between_members_as_percent_of_their_mean_size": 14.7}, "B2GP-PLYP-D3(BJ) against ωB97M-V": {"on_each_member's_sign": {"agree": 2, "disagree": 0, "too_close_to_tell": 1}, "on_each_pair's_order": {"agree": 3, "disagree": 0}, "mean_difference": -0.0633, "mean_absolute_difference_as_percent_of_the_mean_size": 13.2, "mean_absolute_difference_in_changes_between_members_as_percent_of_their_mean_size": 3.2}, "CCSD(T) against ωB97M-V": {"on_each_member's_sign": {"agree": 2, "disagree": 0, "too_close_to_tell": 1}, "on_each_pair's_order": {"agree": 3, "disagree": 0}, "mean_difference": -0.0333, "mean_absolute_difference_as_percent_of_the_mean_size": 6.9, "mean_absolute_difference_in_changes_between_members_as_percent_of_their_mean_size": 4.2}}}]}